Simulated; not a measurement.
{"formula": "Sc5Co2Ga", "space_group": "I4/mcm", "property": "electric field gradients and quadrupole couplings", "method": {"name": "r²SCAN", "program": "dft", "known_error": "In our tests on 74 crystals, none a known magnet or with a U, 83 quadrupole couplings lay typically 10% from the measured ones, but small ones can be far off, and in four salts with nearly degenerate d orbitals Fe's Mössbauer splittings were mostly 1.6 to 3 times too large."}, "notes": ["The gradients are for atoms at rest. Vzz is the tensor's principal value of largest size. A coupling is the size of eQVzz/h, for the isotope's tabulated quadrupole moment Q (Stone, IAEA, INDC(NDS)-0833, 2021). A site's number counts its element's sites in the structure's order.", "The remaining notes are on the crystal's structure and ground state.", "r²SCAN puts the magnetic metals Cr, Fe and Co too low in energy beside many of their compounds, so one that has been made can seem unstable, most of all where that element is among its competing phases.", "r²SCAN can give a metal moments that are too large, or that the real one lacks, and can choose the wrong order."], "caution": "Some of these results are doubtful; see the notes after them.", "values": {"sites": {"Sc1": {"Vzz_1e21_V_per_m2": 2.48, "asymmetry": 0.24, "isotope": "45Sc", "quadrupole_coupling_size_MHz": 13.2, "highest_NQR_line_MHz": 2.82}, "Sc2": {"Vzz_1e21_V_per_m2": 0.32, "asymmetry": 0.65, "isotope": "45Sc", "quadrupole_coupling_size_MHz": 1.7, "highest_NQR_line_MHz": 0.347}, "Co": {"Vzz_1e21_V_per_m2": -5.65, "asymmetry": 0.17, "isotope": "59Co", "quadrupole_coupling_size_MHz": 57.4, "highest_NQR_line_MHz": 12.3}, "Ga": {"Vzz_1e21_V_per_m2": 0.39, "asymmetry": 0.65, "Vzz_axis": "at right angles to c", "isotope": "69Ga", "quadrupole_coupling_size_MHz": 1.61, "highest_NQR_line_MHz": 0.862}}}, "structure": {"cell": {"a": 7.033, "c": 12.201}, "sites": [["Sc", "4c", 0, 0, 0], ["Sc", "16l", 0.161, 0.661, 0.139], ["Co", "8h", 0.3673, 0.8673, 0], ["Ga", "4a", 0, 0, 0.25]], "relaxed_in": "r²SCAN", "starting_structure": "a calculated one from the Alexandria database"}, "ground_state": {"method": "r²SCAN", "program": "dft", "energy_above_hull_meV_per_atom": 89, "magnetic_order": "antiferromagnetic"}, "notes_on_the_results": {"notes": ["By Löwdin's projections, Ga's p orbital along the axis of Vzz holds 1.04 electrons, and the two across it 1.03 each on average. These counts move charge from anions to cations, so they compare only between sites with like neighbours, and to about 0.03 electron. In our tests an imbalance of under 0.2 electron followed the gradient poorly.", "At Sc1, Sc2 and Co, a coarser mesh of k-points may change the gradient by up to a quarter, or by 0.04 × 10²¹ V/m² where it is small.", "The gradients are those of the magnetic state, whose order, uneven filling of the orbitals or slight distortion can give a site a gradient or an asymmetry that the structure's symmetry forbids. Where it makes a site's atoms differ, the largest is given. Vzz runs from +0.27 to +0.32 at Sc2 and from −5.65 to +2.62 at Co. An NQR line leaves out the hyperfine field of that order, which would split it.", "The remaining notes are on the crystal's structure and ground state.", "Started from a learned potential's guess instead, DFT relaxes the crystal into another form, with space group I4/mcm and 19.38 Å³ per atom, which is 9 meV per atom lower.", "Another structure of this formula, one from Alexandria in space group I4/mcm too, with much the same sites but 2% larger in volume, lies 8 meV per atom below the crystal.", "In its magnetic order, a distortion strains the crystal by up to 0.5% and shifts atoms by up to 0.04 Å, which is averaged out in the structure that is given."]}, "run_times": {"this_property": ["r²SCAN single point with electric field gradients, with its SCF unconverged, 2 runs (32 atoms, 192 k-points, spin-polarised): 12 to 17 min each on 16 vCPUs (AMD EPYC).", "r²SCAN single point with electric field gradients (32 atoms, 192 k-points, spin-polarised): 18 min on 32 vCPUs (Intel Xeon).", "r²SCAN single point with electric field gradients (32 atoms, 108 k-points, spin-polarised): 4.2 min on 16 vCPUs (AMD EPYC).", "r²SCAN single point (32 atoms, 144 k-points, spin-polarised): 7.9 min on 16 vCPUs (AMD EPYC).", "Together these used 21 vCPU-hours."]}}